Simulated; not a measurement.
{"formula": "WB2", "space_group": "P6_3/mmc", "property": "formation and cohesive energy", "units": {"formation energy": "eV per atom", "cohesive energy": "eV per atom"}, "notes": ["The measured volume is a single paper's, mostly at room temperature, and other papers' can differ from it by 1 or 2%.", "These energies are for 0 K, without zero-point motion, and without spin–orbit coupling unless their method names it.", "The starting structure is a calculated one from the Materials Project, with 12 atoms in the primitive cell.", "This compound was long called W₂B₅, but is now known to be W₂B₄.", "A method without structure_from relaxed the crystal itself. Its time sums all of its runs on this crystal, with any search of magnetic orders. A method with structure_from starts from that ground state, whose runs its time leaves out, and so does one with relaxed_again_from, which then relaxes the crystal by its own method. Runs on elements and free atoms, which many crystals share, are mostly left out too. Machines differ, so like runs' times can differ severalfold. K-points are counted before symmetry."], "calculated": {"the local density approximation": [{"method": "LDA", "program": "our DFT code", "notes": ["Its PAW files were made for PBE, and in tests two programs' LDA formation energies typically differed by 0.01 eV per atom, and by 0.02 in oxides."], "values": {"formation energy": -0.383}, "volume_above_measured_percent": -0.2, "vCPU_hours": 0.11, "longest_run": "Our DFT code, LDA relaxation (12 atoms, 1,156 k-points, 5 steps): 12 s on 16 vCPUs (Intel Xeon)"}], "GGAs": [{"method": "AM05", "program": "VASP 6.6.1", "values": {"formation energy": -0.393}, "volume_above_measured_percent": 1.2}, {"method": "BLYP", "program": "our DFT code", "values": {"formation energy": -0.226}, "volume_above_measured_percent": 6.7, "vCPU_hours": 0.091, "longest_run": "Our DFT code, BLYP relaxation (12 atoms, 1,024 k-points, 5 steps): 8 s on 16 vCPUs (Intel Xeon)"}, {"method": "PBE", "program": "our DFT code", "values": {"formation energy": -0.337}, "volume_above_measured_percent": 3.6, "vCPU_hours": 0.099, "longest_run": "Our DFT code, PBE relaxation (12 atoms, 1,024 k-points, 7 steps): 10 s on 16 vCPUs (AMD EPYC)"}, {"method": "PBEsol", "program": "our DFT code", "values": {"formation energy": -0.381}, "volume_above_measured_percent": 1.6, "vCPU_hours": 0.078, "longest_run": "Our DFT code, PBEsol single point with band energies (12 atoms, 507 k-points, bands at 174 k-points): 7 s on 4 vCPUs (AMD EPYC)"}, {"method": "revPBE", "program": "our DFT code", "values": {"formation energy": -0.329}, "volume_above_measured_percent": 4.7, "vCPU_hours": 0.089, "longest_run": "Our DFT code, revPBE relaxation (12 atoms, 1,024 k-points, 6 steps): 8 s on 16 vCPUs (AMD EPYC)"}, {"method": "RPBE", "program": "our DFT code", "values": {"formation energy": -0.325}, "volume_above_measured_percent": 5.0, "vCPU_hours": 0.088, "longest_run": "Our DFT code, RPBE relaxation (12 atoms, 1,024 k-points, 6 steps): 8 s on 16 vCPUs (AMD EPYC)"}], "GGAs with dispersion forces": [{"method": "BEEF-vdW", "program": "VASP 6.6.1", "values": {"formation energy": -0.328}, "volume_above_measured_percent": 3.6}, {"method": "optB86b-vdW", "program": "VASP 6.6.1", "values": {"formation energy": -0.334}, "volume_above_measured_percent": 3.2}, {"method": "optB88-vdW", "program": "VASP 6.6.1", "values": {"formation energy": -0.291}, "volume_above_measured_percent": 4.1}, {"method": "PBE+D3", "program": "our DFT code", "values": {"formation energy": -0.38}, "volume_above_measured_percent": 1.3, "vCPU_hours": 0.11, "longest_run": "Our DFT code, PBE+D3 relaxation (12 atoms, 1,156 k-points, 4 steps): 12 s on 16 vCPUs (Intel Xeon)"}, {"method": "rev-vdW-DF2", "program": "VASP 6.6.1", "values": {"formation energy": -0.332}, "volume_above_measured_percent": 3.0}, {"method": "revPBE+D3", "program": "our DFT code", "values": {"formation energy": -0.418}, "volume_above_measured_percent": 0.3, "vCPU_hours": 0.1, "longest_run": "Our DFT code, revPBE+D3 relaxation (12 atoms, 1,156 k-points, 4 steps): 11 s on 16 vCPUs (Intel Xeon)"}, {"method": "rVV10", "program": "VASP 6.6.1", "values": {"formation energy": -0.27}, "volume_above_measured_percent": 4.9}, {"method": "vdW-DF-cx", "program": "VASP 6.6.1", "values": {"formation energy": -0.356}, "volume_above_measured_percent": 2.7}, {"method": "vdW-DF2", "program": "VASP 6.6.1", "values": {"formation energy": -0.175}, "volume_above_measured_percent": 7.8}, {"method": "vdW-DF3-opt2", "program": "VASP 6.6.1", "values": {"formation energy": -0.336}, "volume_above_measured_percent": 2.8}], "meta-GGAs": [{"method": "LAK", "program": "VASP 6.6.1", "values": {"formation energy": -0.28}, "volume_above_measured_percent": 4.0}, {"method": "MS2", "program": "VASP 6.6.1", "values": {"formation energy": -0.256}, "volume_above_measured_percent": 1.5}, {"method": "revTPSS", "program": "VASP 6.6.1", "notes": ["In our tests this functional took one or more elements, which it isn't run on, to energies that seem too low by over 0.1 eV per atom. A compound could do the same."], "values": {"formation energy": -0.383}, "volume_above_measured_percent": 1.5}, {"method": "r²SCAN", "program": "our DFT code", "values": {"formation energy": -0.334, "cohesive energy": 7.12}, "volume_above_measured_percent": 2.5, "vCPU_hours": 0.14, "longest_run": "Our DFT code, r²SCAN relaxation (12 atoms, 432 k-points, 6 steps): 10 s on 16 vCPUs (Intel Xeon)"}, {"method": "r²SCAN", "program": "VASP 6.6.1", "values": {"formation energy": -0.332, "cohesive energy": 7.1}, "volume_above_measured_percent": 2.5}, {"method": "r²SCAN+D3", "program": "our DFT code", "values": {"formation energy": -0.353}, "volume_above_measured_percent": 1.4, "vCPU_hours": 0.12, "longest_run": "Our DFT code, r²SCAN+D3 single point (12 atoms, 1,024 k-points): 7 s on 4 vCPUs (AMD EPYC)"}, {"method": "r²SCAN+D4", "program": "our DFT code", "values": {"formation energy": -0.356}, "volume_above_measured_percent": 1.7, "vCPU_hours": 0.14, "longest_run": "Our DFT code, r²SCAN+D4 relaxation (12 atoms, 432 k-points, 6 steps): 8 s on 16 vCPUs (AMD EPYC)"}, {"method": "r²SCAN+rVV10", "program": "our DFT code", "values": {"formation energy": -0.341, "cohesive energy": 7.34}, "volume_above_measured_percent": 2.0, "vCPU_hours": 0.19, "longest_run": "Our DFT code, r²SCAN+rVV10 relaxation (12 atoms, 432 k-points, 6 steps): 14 s on 16 vCPUs (Intel Xeon)"}, {"method": "SCAN", "program": "VASP 6.6.1", "values": {"formation energy": -0.253}, "volume_above_measured_percent": 1.4}, {"method": "r²SCAN+rVV10, corrected for spin–orbit coupling", "program": "our DFT code", "structure_from": "r²SCAN+rVV10", "spin_orbit_shift_from": {"formation energy": "r²SCAN+rVV10+SOC in our DFT code"}, "values": {"formation energy": -0.317}, "vCPU_hours": 0.067, "longest_run": "Our DFT code, r²SCAN+rVV10+SOC single point with density of states (12 atoms, 300 k-points, 2,400-point k-mesh for the density of states): 15 s on 16 vCPUs (Intel Xeon)"}, {"method": "r²SCAN, corrected for spin–orbit coupling", "program": "our DFT code", "structure_from": "r²SCAN", "spin_orbit_shift_from": {"formation energy": "r²SCAN+SOC in our DFT code"}, "values": {"formation energy": -0.31}, "vCPU_hours": 0.11, "longest_run": "Our DFT code, r²SCAN+SOC single point with density of states (12 atoms, 300 k-points, 2,400-point k-mesh for the density of states): 25 s on 16 vCPUs (AMD EPYC)"}], "hybrid functionals": [{"method": "B3LYP", "program": "our DFT code", "values": {"formation energy": -0.228}, "volume_above_measured_percent": 4.1, "vCPU_hours": 1.9, "longest_run": "Our DFT code, B3LYP single point (12 atoms, 128 k-points, spin-polarised): 2.4 min on 16 vCPUs (Intel Xeon)"}, {"method": "HSE06", "program": "our DFT code", "values": {"formation energy": -0.339}, "volume_above_measured_percent": 1.6, "vCPU_hours": 0.91, "longest_run": "Our DFT code, HSE06 single point (12 atoms, 128 k-points, spin-polarised): 70 s on 16 vCPUs (AMD EPYC)"}, {"method": "HSE06+D3", "program": "our DFT code", "values": {"formation energy": -0.378}, "volume_above_measured_percent": -1.1, "vCPU_hours": 0.87, "longest_run": "Our DFT code, HSE06+D3 relaxation (12 atoms, 128 k-points, 6 steps): 83 s on 16 vCPUs (AMD EPYC)"}, {"method": "HSEsol", "program": "our DFT code", "values": {"formation energy": -0.366}, "volume_above_measured_percent": 0.4, "vCPU_hours": 0.8, "longest_run": "Our DFT code, HSEsol single point (12 atoms, 128 k-points, spin-polarised): 58 s on 16 vCPUs (Intel Xeon)"}, {"method": "PBE0", "program": "our DFT code", "values": {"formation energy": -0.331}, "volume_above_measured_percent": 1.6, "vCPU_hours": 1.8, "longest_run": "Our DFT code, PBE0 relaxation (12 atoms, 128 k-points, 5 steps): 3.3 min on 16 vCPUs (AMD EPYC)"}, {"method": "r²SCAN0", "program": "our DFT code", "values": {"formation energy": -0.329}, "volume_above_measured_percent": 1.0, "vCPU_hours": 1.6, "longest_run": "Our DFT code, r²SCAN0 single point (12 atoms, 128 k-points, spin-polarised): 2.7 min on 16 vCPUs (AMD EPYC)"}, {"method": "r²SCANh", "program": "our DFT code", "values": {"formation energy": -0.332}, "volume_above_measured_percent": 1.8, "vCPU_hours": 1.3, "longest_run": "Our DFT code, r²SCANh relaxation (12 atoms, 128 k-points, 5 steps): 86 s on 16 vCPUs (AMD EPYC)"}, {"method": "HSE06, corrected for spin–orbit coupling", "program": "our DFT code", "structure_from": "HSE06", "spin_orbit_shift_from": {"formation energy": "r²SCAN+SOC in our DFT code"}, "values": {"formation energy": -0.315}, "vCPU_hours": 0.04, "longest_run": "Our DFT code, r²SCAN+SOC single point with density of states (12 atoms, 300 k-points, 2,400-point k-mesh for the density of states): 9 s on 16 vCPUs (AMD EPYC)"}]}, "without_a_value": [{"methods": ["PBE+U in our DFT code"], "why": "Our set-up doesn't run it: PBE+U's Hubbard U and elements' energies were fitted to oxides, and don't hold in an alloy."}, {"methods": ["OFR2 in VASP"], "why": "Our set-up doesn't run it."}]}